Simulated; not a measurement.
{"material": "amorphous As₁₆P₅Se₇₉", "family": "infrared chalcogenide glasses", "design": {"base": "Se", "second": "As", "second_percent": 16, "third": "P", "third_percent": 5, "fourth": null, "fourth_percent": 0}, "nominal_atomic_percent": {"As": 16.0, "P": 5.0, "Se": 79.0}, "method": "One cell of this glass, which learned potentials quenched from the melt and DFT then relaxed. One cell's values scatter about the glass's. The melts were cooled under a load, which was chosen to bring six trial glasses near their measured densities. So fast a quench leaves more disorder than a real glass has, and the composition may really crystallise or unmix. The cells were relaxed in r²SCAN+rVV10 at one k-point, without spin, first by VASP and then more tightly by our DFT code, which moved this cell's atoms by up to 1.25 Å. The density, the neighbours, the spectrum and HSE06's levels are our DFT code's, of the cells as it left them. The moduli, the formation energy and any dielectric constant are VASP's, of the cells as VASP had left them. A cell counts as relaxed if no force is over 0.15 eV/Å. A learned potential proposes how the ions follow a strain or a field, and directions in which it slides are pinned. That can leave one cell's modulus a fifth too high. The moduli are Voigt's averages, an upper bound. Neighbours are counted within 0.4 Å of the sum of their covalent radii but not across four-membered rings, and their means are over the atoms. The mean bond length averages each kind of bond's median. The formation energy is from the elements' crystals and molecules, whose runs had their own cutoff and k-meshes, with no correction. The electrons' responses are plain r²SCAN's. The spectrum is our DFT code's, of independent electrons on a 2×2×2 mesh, with the empty bands raised by HSE06's shift. Tauc's line is fitted where α is 100,000 to 400,000 per cm. The index is at 1550 nm, from that spectrum alone. The index leaves out the defects' absorption, below the Tauc gap or under 0.25 eV in r²SCAN. From that cut up to the foot of the range of Tauc's fit, or to 0.2 eV above the cut if that is higher, ε₂ is capped by a curve of Tauc's form, (1 − cut/E)², which is scaled to meet the spectrum there, so that ε₂ falls to zero with no step. That shape is a choice. The cut, and the share of ε₂ that the cap keeps, are the whole glass's. A nearly gapless cell's index can be a fifth from the others'. In plain r²SCAN this cell's gap is 1.13 eV at Γ, but 1.06 eV on the spectrum's mesh, so a gap at Γ overstates its band gap.", "check_against_measurements": {"summary": "Against measurements on chalcogenide films and glasses, this method's mean error, and its root-mean-square error in a change, were: density 3% low and 4% (32 cases, and 1 with no value); Young's modulus 14% low and 20% (32 cases); index 7% high and 11% (18 cases); dielectric constant κ 4% high and 24% (8 cases, and 2 with no value); Tauc gap 22% low and 29% (27 cases). Over amorphous materials of all sorts, they were 1% high and 2% for 50 bond lengths, and 1% high and 13% for 53 coordination numbers. Between like materials the Tauc gap did no better than predicting no change. There were too few cases to judge dielectric constant κ. No formation energy or thermal conductivity was compared. The check didn't have the cap on the spectrum, or our DFT code's relaxation, spectra and levels, so the errors with those are untested.", "properties": {"density": {"bar": "met", "least_change_taken_as_resolved": "10%"}, "Young's modulus": {"bar": "missed, with an error in a change of 20%, against a bar of 13% and 44% for predicting no change", "least_change_taken_as_resolved": "22%"}, "refractive index": {"bar": "missed, with an error in a change of 11%, against a bar of 3.5% and 22% for predicting no change", "least_change_taken_as_resolved": "13%"}, "mean bond length": {"bar": "missed, with an error in a change of 2.7% among films, against a bar of 2% and 22% for predicting no change", "least_change_taken_as_resolved": "4%"}, "mean coordination number": {"bar": "missed, with an error in a change of 13% (15% among films), against a bar of 10% and 69% for predicting no change", "least_change_taken_as_resolved": "17%"}}, "failed": {"Tauc gap, between like materials": "an error in a change of 29%, against a bar of 9% and 24% for predicting no change"}}, "atoms_in_the_cell": {"As": 17, "P": 5, "Se": 82}, "density_g_per_cm3": 4.183, "youngs_modulus_gpa": null, "mean_coordination": 2.231, "mean_bond_length_angstrom": 2.372, "formation_energy_ev_per_atom": 0.028, "static_dielectric_constant": 10.634, "refractive_index": 2.676, "tauc_gap_ev": 1.525, "bulk_modulus_gpa": null, "shear_modulus_gpa": null, "electronic_dielectric_constant": 7.307, "hse06_gap_between_levels_at_gamma_ev": 1.679, "failures": [], "structure_from_the_learned_potential": {"cubic_cell_side_angstrom": 14.582, "positions_angstrom": {"As": [[5.857, 12.566, 6.131], [6.558, 9.933, 11.46], [6.192, 13.354, 10.656], [10.538, 1.139, 7.195], [10.418, 9.337, 11.263], [5.151, 12.603, 14.043], [1.702, 11.06, 12.986], [2.898, 1.998, 13.776], [12.303, 7.683, 9.09], [1.658, 7.252, 8.942], [9.616, 13.982, 10.842], [9.451, 9.11, 2.341], [13.82, 11.82, 1.228], [4.308, 9.784, 0.882], [4.393, 4.544, 6.225], [4.453, 5.077, 10.499], [0.873, 10.824, 8.669]], "P": [[10.701, 14.209, 14.13], [0.894, 4.452, 4.877], [7.298, 3.597, 11.711], [6.806, 4.358, 4.039], [9.676, 9.588, 5.497]], "Se": [[13.36, 6.801, 11.146], [9.684, 3.419, 6.644], [12.106, 1.604, 8.911], [12.399, 5.648, 3.176], [7.435, 0.43, 7.86], [11.082, 12.822, 12.392], [10.352, 5.032, 12.64], [1.822, 5.27, 0.951], [10.607, 12.832, 8.989], [3.152, 4.438, 13.82], [2.801, 2.857, 7.377], [1.581, 12.059, 0.587], [0.224, 9.215, 13.399], [10.593, 12.54, 1.132], [5.809, 13.743, 4.027], [9.976, 7.475, 9.804], [14.331, 10.17, 4.553], [3.644, 9.551, 13.174], [6.968, 5.13, 13.364], [12.471, 4.713, 11.542], [0.916, 4.222, 7.154], [2.401, 8.59, 1.741], [6.049, 10.216, 5.495], [7.942, 9.489, 6.871], [1.495, 1.478, 1.055], [3.344, 7.491, 7.19], [5.556, 4.6, 2.135], [13.676, 11.216, 10.229], [7.287, 8.053, 2.495], [13.404, 9.755, 2.456], [12.012, 1.224, 1.938], [14.366, 6.091, 0.117], [4.479, 14.026, 12.218], [10.71, 6.843, 14.051], [12.812, 11.47, 5.766], [0.121, 7.923, 7.334], [5.992, 2.423, 1.415], [2.595, 12.031, 5.997], [3.207, 0.344, 2.294], [10.314, 4.662, 8.491], [5.986, 5.15, 8.584], [9.457, 11.122, 3.909], [8.768, 3.737, 3.414], [1.106, 14.575, 9.431], [9.298, 8.579, 13.274], [2.11, 9.363, 10.093], [6.466, 6.164, 5.174], [10.009, 7.735, 4.253], [3.097, 8.685, 3.955], [3.658, 11.01, 4.119], [8.599, 10.587, 10.325], [1.248, 13.747, 5.184], [6.094, 8.174, 0.469], [5.796, 2.778, 5.343], [8.234, 2.729, 0.663], [12.316, 3.121, 4.735], [12.793, 4.634, 1.022], [12.928, 13.284, 9.245], [7.128, 11.609, 13.114], [8.072, 12.894, 6.997], [12.852, 0.379, 14.509], [5.409, 7.427, 8.305], [12.28, 5.802, 7.637], [7.187, 12.659, 2.374], [12.957, 10.541, 13.943], [6.736, 14.082, 0.591], [0.198, 0.372, 11.609], [5.8, 6.566, 11.895], [1.093, 2.444, 12.249], [14.4, 6.351, 4.136], [12.374, 0.866, 5.681], [5.313, 0.067, 8.8], [11.385, 13.804, 3.078], [2.409, 12.649, 9.468], [10.558, 1.652, 10.698], [14.443, 2.776, 3.801], [2.789, 0.857, 4.525], [5.346, 11.245, 9.845], [5.082, 2.972, 11.375], [8.063, 1.862, 12.943], [2.912, 4.628, 4.056], [11.403, 9.97, 6.92]]}}, "structure_relaxed_by_dft": {"cubic_cell_side_angstrom": 14.639, "positions_angstrom": {"As": [[5.809, 12.902, 6.237], [6.845, 9.994, 11.789], [6.18, 13.416, 10.972], [10.35, 1.345, 7.464], [10.664, 9.349, 11.517], [5.505, 12.585, 14.495], [1.728, 11.271, 13.297], [3.106, 2.237, 13.483], [12.543, 7.543, 9.321], [1.975, 7.076, 8.672], [9.854, 13.84, 10.648], [9.104, 7.694, 2.615], [13.915, 11.652, 1.556], [4.396, 9.691, 0.956], [3.914, 4.532, 6.264], [4.824, 5.264, 10.302], [0.961, 10.602, 8.797]], "P": [[10.954, 14.217, 13.795], [0.397, 4.49, 5.248], [7.655, 3.826, 11.696], [6.255, 4.642, 3.936], [9.781, 9.273, 5.318]], "Se": [[13.691, 6.587, 11.283], [9.493, 3.62, 6.955], [12.221, 1.696, 8.886], [12.267, 5.626, 2.973], [6.859, 0.86, 8.227], [11.399, 12.746, 12.148], [10.609, 4.96, 12.9], [2.152, 5.558, 0.66], [10.83, 12.835, 8.685], [3.209, 4.708, 13.418], [2.417, 2.476, 7.077], [1.543, 12.144, 0.914], [0.256, 9.398, 13.516], [10.614, 12.603, 0.782], [5.806, 14.094, 4.121], [10.24, 7.476, 10.083], [14.549, 10.273, 4.685], [3.703, 9.792, 13.301], [7.034, 5.204, 13.388], [12.7, 4.559, 11.714], [0.654, 3.959, 7.476], [2.465, 8.608, 1.935], [6.403, 10.629, 5.639], [8.518, 10.432, 6.752], [1.645, 1.697, 0.647], [3.696, 8.055, 7.237], [5.241, 4.544, 1.888], [13.744, 11.137, 10.206], [6.752, 8.062, 2.64], [13.865, 9.483, 2.609], [12.467, 1.028, 1.73], [14.611, 6.249, 0.092], [4.525, 13.855, 12.681], [11.024, 6.839, 14.191], [12.665, 11.249, 5.689], [0.313, 7.679, 7.149], [6.053, 2.411, 1.374], [2.336, 12.591, 5.824], [3.284, 0.566, 1.971], [10.308, 4.696, 8.826], [6.296, 5.603, 8.409], [10.009, 9.996, 3.26], [8.399, 4.484, 3.643], [1.436, 14.289, 9.332], [9.504, 8.512, 13.481], [1.75, 8.897, 10.282], [5.353, 6.375, 4.941], [9.126, 7.102, 4.966], [3.113, 9.103, 4.123], [3.655, 11.433, 4.22], [8.816, 10.584, 10.55], [0.996, 14.063, 4.619], [6.058, 8.029, 0.364], [5.458, 2.954, 5.228], [8.26, 2.884, 0.543], [11.929, 2.861, 4.455], [13.221, 4.64, 1.051], [13.14, 13.15, 9.078], [7.444, 11.724, 13.374], [7.893, 13.575, 7.237], [13.134, 14.615, 14.408], [5.72, 7.878, 8.444], [12.3, 5.67, 7.867], [7.352, 12.827, 2.82], [13.05, 10.687, 14.156], [7.101, 14.128, 0.9], [0.354, 0.415, 11.327], [6.167, 6.703, 11.797], [1.338, 2.469, 11.832], [13.834, 6.344, 4.629], [11.539, 0.75, 5.458], [4.961, 14.584, 9.237], [10.715, 14.066, 2.578], [2.513, 12.265, 9.795], [10.784, 1.497, 10.738], [14.259, 2.738, 4.048], [2.588, 1.12, 4.136], [5.565, 11.228, 10.159], [5.521, 3.123, 11.036], [8.243, 2.005, 12.988], [2.38, 5.041, 4.398], [11.649, 9.333, 6.607]]}}, "structure_as_vasp_had_left_it": {"cubic_cell_side_angstrom": 14.613, "positions_angstrom": {"As": [[5.86, 12.658, 6.093], [6.547, 9.845, 11.553], [6.154, 13.235, 10.686], [10.407, 1.324, 7.104], [10.445, 9.458, 11.292], [5.121, 12.58, 14.136], [1.77, 11.02, 13.095], [2.937, 1.936, 13.789], [12.459, 7.715, 9.182], [1.773, 7.226, 8.727], [9.58, 14.012, 10.864], [9.508, 8.821, 2.33], [13.979, 11.793, 1.365], [4.421, 9.604, 0.884], [4.253, 4.568, 6.259], [4.482, 5.024, 10.543], [0.795, 10.857, 8.755]], "P": [[10.744, 14.316, 14.137], [0.765, 4.609, 4.999], [7.382, 3.586, 11.762], [6.703, 4.314, 4.089], [9.745, 9.581, 5.461]], "Se": [[13.489, 6.744, 11.21], [9.655, 3.684, 6.655], [11.958, 1.646, 8.859], [12.399, 5.692, 2.971], [7.358, 0.453, 7.953], [11.075, 12.891, 12.415], [10.395, 5.063, 12.712], [1.999, 5.259, 0.873], [10.578, 12.832, 9.014], [3.282, 4.388, 13.771], [2.676, 2.796, 7.279], [1.672, 12.033, 0.681], [0.175, 9.283, 13.466], [10.687, 12.639, 1.124], [5.846, 13.932, 4.029], [10.111, 7.592, 9.805], [14.463, 10.212, 4.597], [3.655, 9.413, 13.228], [6.952, 5.052, 13.438], [12.521, 4.69, 11.572], [0.859, 4.28, 7.283], [2.505, 8.487, 1.84], [6.12, 10.319, 5.473], [7.999, 9.639, 6.85], [1.493, 1.537, 1.036], [3.597, 7.736, 7.19], [5.495, 4.548, 2.156], [13.668, 11.271, 10.343], [7.274, 7.94, 2.519], [13.638, 9.669, 2.483], [12.202, 1.261, 1.883], [14.568, 6.067, 0.011], [4.459, 13.956, 12.255], [10.79, 6.921, 14.044], [12.805, 11.505, 5.617], [0.248, 7.904, 7.104], [5.935, 2.355, 1.45], [2.547, 12.212, 5.994], [3.134, 0.301, 2.282], [10.431, 4.755, 8.551], [5.985, 5.184, 8.623], [9.59, 10.94, 3.742], [8.666, 3.613, 3.53], [1.182, 14.583, 9.338], [9.298, 8.583, 13.247], [1.855, 9.212, 10.142], [6.379, 6.157, 5.186], [10.024, 7.621, 4.407], [3.116, 8.827, 4.052], [3.598, 11.181, 4.112], [8.525, 10.6, 10.378], [1.152, 13.899, 5.182], [6.185, 7.977, 0.42], [5.622, 2.772, 5.383], [8.186, 2.691, 0.741], [12.284, 3.156, 4.692], [12.988, 4.628, 0.896], [12.895, 13.269, 9.269], [7.084, 11.567, 13.185], [8.034, 12.949, 7.063], [12.925, 0.331, 14.482], [5.508, 7.505, 8.525], [12.402, 5.876, 7.666], [7.318, 12.901, 2.449], [13.044, 10.743, 14.008], [6.736, 14.107, 0.555], [0.149, 0.485, 11.434], [5.926, 6.511, 11.901], [1.196, 2.436, 12.181], [14.197, 6.477, 4.266], [12.365, 0.966, 5.72], [5.246, 14.551, 8.866], [11.386, 13.922, 3.042], [2.379, 12.603, 9.606], [10.502, 1.669, 10.716], [14.471, 2.906, 3.844], [2.726, 0.93, 4.499], [5.259, 11.103, 9.944], [5.168, 2.912, 11.349], [8.108, 1.853, 13.024], [2.772, 4.847, 4.137], [11.468, 10.034, 6.878]]}}, "notes_on_the_results": {"why_null": "Values of youngs_modulus_gpa, bulk_modulus_gpa and shear_modulus_gpa that aren't known to be sound are left out."}, "run_times": ["melt and quench on a learned NEP in LAMMPS, and an anneal on PET-MAD-S 1.6, 6 runs (97 to 104 atoms): 750 to 1,241 s each on 4 vCPUs (AMD EPYC, Intel Xeon).", "r²SCAN+rVV10 relaxation in our DFT code, 6 runs (97 to 104 atoms): 94 to 608 s each on 8 vCPUs (AMD EPYC, Intel Xeon).", "r²SCAN optical spectrum and HSE06 levels in our DFT code, 6 runs (97 to 104 atoms): 107 to 271 s each on 16 vCPUs (AMD EPYC, Intel Xeon)."]}